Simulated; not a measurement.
{"formula": "RbMnOsO6", "space_group": "P312", "property": "band gap", "method": {"name": "HSE06, without phonons or spin–orbit coupling", "program": "dft", "known_error": "In our tests on 44 magnetic insulators of 3d metals, HSE06 missed the measured gap, mostly an edge of absorption, by 0.7 eV on average, and was usually too wide."}, "notes": ["Whether the gap is direct is judged in the zone of the magnetic cell, which is 4 times as large as the crystal's primitive cell and folds its bands.", "Spin–orbit coupling, which is left out, may change this gap.", "The remaining notes are on the crystal's structure and ground state.", "The magnetic orders were compared without spin–orbit coupling, which is strong on Os, and can change which is lowest.", "r²SCAN can choose the wrong magnetic order, or give one to a crystal that really has none."], "caution": "The crystal's structure or ground state is in some doubt; see the notes after the results.", "structure": {"cell": {"a": 5.076, "c": 6.237}, "sites": [["Rb", "1a", 0, 0, 0], ["Mn", "1d", "1/3", "2/3", 0.5], ["Os", "1f", "2/3", "1/3", 0.5], ["O", "6l", 0.3986, 0.0002, 0.67]], "relaxed_in": "r²SCAN", "starting_structure": "a calculated one from the Alexandria database"}, "values": {"band_gap_eV": 1.78, "gap_type": "indirect, but nearly direct", "least_direct_gap_eV": 1.81, "band_gap_with_spin_orbit_eV": null}, "ground_state": {"method": "r²SCAN", "program": "dft", "energy_above_hull_meV_per_atom": 64, "band_gap_eV": 0.65, "band_gap_with_spin_orbit_eV": 0.52, "magnetic_order": "antiferromagnetic"}, "notes_on_the_results": {"notes": ["HSE06 with spin–orbit coupling isn't set up here for magnets. The change that the coupling makes in r²SCAN would leave a gap of 1.65 eV, but what it does to this partly filled shell there needn't hold in HSE06.", "The remaining notes are on the crystal's structure and ground state.", "In its magnetic order, a distortion shifts atoms by up to 0.05 Å, which is averaged out in the structure that is given.", "The ground state's band edges weren't searched for again with spin–orbit coupling, so its gap with that may be too wide."]}, "run_times": {"this_property": ["HSE06 single point with band energies (36 atoms, 16 k-points, bands at 4 k-points, spin-polarised): 2.4 min on 32 vCPUs (Intel Xeon)."]}}